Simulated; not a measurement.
{"material": "amorphous Hf₉₅Al₅ oxynitride with 14% N", "nominal_atomic_percent": {"Al": 1.76, "Hf": 33.38, "N": 9.08, "O": 55.78}, "how_its_cells_were_made": "The learned potential PET-MAD-S 1.6 cooled 6 melts of about 100 atoms (starting temperature 4300 to 4500 K) at 95 to 98 K/ps, with its pressure corrected to DFT's, to 45% of their starting temperature, and then to 300 K in a few ps. VASP, in r²SCAN+rVV10 without spin, then relaxed each glass's atoms and volume at 0 K. Springs kept the hot anions from pairing. So fast a quench leaves more disorder than a real glass has, and the composition may really crystallise or unmix.", "cell": "Number 6 of 6. One cell's values scatter about the glass's.", "atoms_in_the_cell": {"Al": 2, "Hf": 34, "N": 10, "O": 56}, "structure": {"method": "A learned potential's quench, last relaxed in r²SCAN+rVV10 by our DFT code.", "cubic_cell_side_angstrom": 10.773, "positions_angstrom": {"Al": [[6.24, 9.23, 7.31], [3.1, 10.29, 2.66]], "Hf": [[9.56, 6.69, 4.0], [5.64, 6.84, 9.45], [4.8, 1.95, 7.71], [7.1, 9.15, 3.94], [8.88, 3.56, 4.25], [8.27, 9.07, 0.77], [2.05, 10.43, 8.06], [1.72, 2.34, 5.93], [3.29, 5.97, 0.65], [1.93, 5.33, 3.68], [2.7, 4.4, 8.45], [7.71, 3.18, 7.32], [6.99, 6.57, 6.17], [3.11, 2.63, 2.72], [0.68, 6.89, 9.43], [3.12, 1.68, 10.55], [6.05, 1.28, 2.5], [10.66, 2.51, 8.85], [4.35, 7.26, 4.33], [4.22, 10.34, 5.39], [10.69, 10.39, 3.98], [4.72, 9.6, 10.41], [8.9, 2.02, 1.34], [10.21, 5.25, 6.86], [8.48, 5.68, 9.78], [1.31, 7.94, 6.4], [0.32, 4.34, 1.04], [6.98, 6.17, 1.81], [9.37, 0.25, 6.57], [7.66, 0.51, 9.3], [6.06, 3.46, 10.53], [4.54, 3.97, 5.18], [0.31, 0.11, 0.65], [0.94, 7.88, 1.88]], "N": [[5.68, 8.56, 5.58], [3.49, 3.45, 6.87], [7.91, 10.09, 7.62], [6.53, 2.23, 8.84], [2.28, 4.35, 1.77], [2.43, 3.5, 4.46], [10.51, 2.56, 0.09], [8.25, 4.9, 6.13], [7.41, 7.17, 0.0], [9.13, 0.2, 10.7]], "O": [[1.45, 9.85, 2.24], [6.98, 1.78, 0.63], [5.3, 5.3, 0.79], [0.46, 0.82, 7.72], [2.73, 6.99, 2.42], [8.06, 5.28, 3.36], [1.94, 2.52, 9.16], [3.05, 0.79, 3.89], [0.28, 9.69, 5.97], [4.08, 5.32, 3.66], [4.24, 10.63, 1.36], [4.59, 2.43, 1.13], [3.59, 9.08, 3.83], [0.71, 3.61, 7.2], [2.39, 6.8, 5.09], [9.69, 6.63, 8.42], [5.78, 0.02, 4.06], [1.98, 1.49, 1.43], [1.93, 7.5, 0.11], [6.93, 7.38, 7.91], [4.02, 0.44, 9.18], [0.24, 6.04, 2.56], [5.98, 2.95, 6.29], [8.4, 7.77, 2.42], [9.97, 3.44, 2.51], [5.01, 8.68, 8.61], [9.32, 4.1, 8.53], [10.38, 8.83, 0.61], [6.64, 4.97, 9.04], [5.91, 7.46, 3.02], [4.99, 2.66, 3.64], [7.29, 10.2, 2.15], [1.43, 6.09, 7.67], [7.83, 4.37, 0.59], [4.57, 7.75, 0.26], [8.98, 1.64, 8.16], [8.79, 10.29, 4.65], [10.06, 0.65, 2.36], [2.93, 9.18, 6.59], [7.7, 2.28, 3.09], [10.57, 4.76, 4.76], [5.21, 5.82, 5.79], [1.12, 8.62, 8.38], [1.83, 10.7, 10.1], [1.57, 5.05, 10.13], [5.42, 0.12, 6.95], [6.64, 9.85, 10.39], [8.1, 7.68, 4.98], [3.87, 5.87, 9.28], [4.2, 3.23, 9.51], [8.65, 2.19, 5.8], [10.17, 5.94, 0.12], [3.0, 0.92, 6.64], [10.4, 6.99, 5.85], [10.73, 8.35, 3.63], [0.26, 1.34, 4.97]]}}, "density": {"method": "The volume that VASP's r²SCAN+rVV10 gave after the learned potential's quench.", "known_error": "It was 4% from the measured density (root mean square) in 45 oxide glasses and dense films.", "g_per_cm3": 9.51}, "thermal_conductivity": {"method": "Calculated by the harmonic theory of Allen and Feldman, in r²SCAN+rVV10 without spin, by our plane-wave PAW DFT code. That relaxed the cell's atoms again at its volume, to 0.003 eV/Å, and found its force constants by perturbation theory, at 500 eV and Γ. They were interpolated to 4×4×4 wavevectors, with the long-ranged forces of the Born charges. A mode's diffusivity sums its couplings to the others by the heat flux, and we gave that sum's delta function a Gaussian's standard deviation of 1.1 meV, which is four spacings of the lower half of the modes. The modes have Bose–Einstein statistics, and the structure is frozen at every temperature. Anharmonicity, the long free paths of sound waves, any electrons' heat and a film's interfaces are left out.", "known_error": "It usually reads low, and it failed its check on films. For about 55 bulk oxide glasses at room temperature, it gave a median 0.8 of the measured value, and 0.65 to 1.1 for eight in ten. About a quarter of those were measured as diffusivities, which we multiplied by our own heat capacities. For 19 oxide and nitride films the median was 0.8 too, but that range was 0.5 to 1.6, and it predicted the changes between one laboratory's films no better than assuming none. In–Zn and In–Ga–Zn oxides read 0.45 to 0.75, and no oxide of Hf or Zr could be checked. Other temperatures are nearly unchecked, and the cold values can be much lower still, as Si₃N₄'s was at 100 K.", "cautions": ["Some of these results are doubtful; see the notes after them."], "at_300_k_w_per_m_k": 0.888, "along_x_y_and_z_at_300_k_w_per_m_k": [0.844, 0.888, 0.933], "by_temperature_w_per_m_k": {"100 K": 0.424, "150 K": 0.59, "200 K": 0.721, "250 K": 0.818, "300 K": 0.888, "400 K": 0.977, "500 K": 1.03, "600 K": 1.06}, "notes_on_the_results": {"cautions": ["In this cell, the Bragg reflections are near or over our limit for a glass, so there may be some crystalline order."]}}, "dielectric_response": {"method": "Perturbation theory in r²SCAN+rVV10 by our DFT code, on a shifted 2×2×2 mesh, with the ions' part from the harmonic modes at Γ. One soft mode can dominate that part in a cell.", "known_error": "These weren't themselves checked against measurements. In 356 oxide cells both constants were a median 2% above those of a method in VASP, whose static constant erred by about 25% against measured oxides. That one was 1.6 to 1.8 times too high for five of nine films with much La or Zr, and only 0.4 to 0.6 of the four highest measured constants, those of Nb₂O₅, SrTa₂O₆, LaLuO₃ and a bismuth borate.", "electronic_dielectric_constant": 4.8, "static_dielectric_constant": 20.1, "mean_born_charges_e": {"Al": 3.12, "Hf": 4.94, "N": -3.15, "O": -2.55}}, "run_times": ["r²SCAN+rVV10 relaxation, perturbation theory with a field and Allen–Feldman sums in our DFT code (102 atoms): 851 s on 16 vCPUs (AMD EPYC)."]}